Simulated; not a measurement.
{"formula": "SrAl2O4", "space_group": "P2_1", "property": "dielectric response", "method": {"name": "r²SCAN perturbation theory, at 0 K", "program": "dft", "known_error": "In our tests against measurements, in r²SCAN, electronic permittivities of main-group and closed-shell compounds were typically 4% too high (65 crystals), and static ones under 20 were 4% off (85, mostly measured at room temperature)."}, "notes": ["The indices and the reflectance, at normal incidence, hold well below the gap and above the vibrations, and the polarisability is by Clausius and Mossotti's relation. A single permittivity is a mean over directions, and the single index and the reflectance follow from the mean electronic permittivity. The principal indices are listed lowest first, and the birefringence is their spread.", "Tensors have x along a and y in the plane of a and b, and a Born tensor is that of the atom at its site's listed position, with a row for each direction of the field. An element's sites are numbered in the structure's order.", "The listed frequencies are harmonic, at Γ and transverse, with each degenerate set given once. Stability away from Γ wasn't calculated.", "The static permittivity is for a cell that keeps its shape, so it leaves out any part from a piezoelectric strain.", "The remaining notes are on the crystal's structure and ground state.", "The gap in r²SCAN is typically 20 to 30% too narrow, by our tests."], "values": {"static_permittivity": 8.83, "electronic_permittivity": 2.75, "ionic_permittivity": 6.08, "refractive_index": 1.66, "principal_refractive_indices": [1.654, 1.66, 1.664], "birefringence": 0.01, "reflectance_below_the_gap": 0.062, "electronic_polarisability_Å3_per_formula_unit": 8.44, "static_permittivity_tensor": [[8.81, 0, -1.73], [0, 8.76, 0], [-1.73, 0, 8.92]], "electronic_permittivity_tensor": [[2.77, 0, 0.01], [0, 2.76, 0], [0.01, 0, 2.74]], "born_charges_e": [{"site": "Sr1", "mean": 2.45, "tensor": [[2.39, 0.05, 0.07], [0.05, 2.36, -0.05], [0.04, -0.04, 2.58]]}, {"site": "Sr2", "mean": 2.46, "tensor": [[2.44, 0.03, 0.1], [0.03, 2.43, -0.02], [0.12, -0.01, 2.51]]}, {"site": "Al1", "mean": 2.48, "tensor": [[2.44, 0.02, 0.05], [0.06, 2.6, 0.05], [0, -0.01, 2.39]]}, {"site": "Al2", "mean": 2.49, "tensor": [[2.6, 0.03, -0.05], [0.02, 2.46, -0.02], [0.04, 0.03, 2.42]]}, {"site": "Al3", "mean": 2.51, "tensor": [[2.47, 0.02, 0.04], [0, 2.55, -0.05], [0, 0.01, 2.52]]}, {"site": "Al4", "mean": 2.49, "tensor": [[2.64, -0.06, -0.01], [0, 2.46, -0.03], [0.01, -0.09, 2.36]]}, {"site": "O1", "mean": -1.86, "tensor": [[-2.06, -0.19, 0.12], [-0.21, -1.8, 0.33], [0.14, 0.36, -1.71]]}, {"site": "O2", "mean": -1.84, "tensor": [[-1.87, 0.24, -0.33], [0.24, -1.9, -0.03], [-0.34, -0.03, -1.77]]}, {"site": "O3", "mean": -1.88, "tensor": [[-1.8, -0.04, -0.12], [0, -2.15, -0.27], [-0.11, -0.29, -1.68]]}, {"site": "O4", "mean": -1.87, "tensor": [[-1.48, 0.12, 0.08], [0.14, -1.76, -0.07], [0.03, -0.03, -2.38]]}, {"site": "O5", "mean": -1.85, "tensor": [[-1.69, -0.17, -0.21], [-0.17, -2.17, 0.32], [-0.22, 0.34, -1.67]]}, {"site": "O6", "mean": -1.87, "tensor": [[-1.82, 0.15, 0.12], [0.15, -1.41, -0.05], [0.13, -0.02, -2.37]]}, {"site": "O7", "mean": -1.85, "tensor": [[-2.13, 0.2, 0.33], [0.2, -1.79, -0.15], [0.36, -0.18, -1.64]]}, {"site": "O8", "mean": -1.86, "tensor": [[-2.14, -0.14, -0.2], [-0.14, -1.87, -0.17], [-0.21, -0.17, -1.57]]}], "infrared_active_frequencies_cm-1": [71, 76, 87, 104, 106, 107, 111, 114, 119, 126, 133, 133, 139, 144, 155, 165, 172, 176, 187, 188, 223, 225, 235, 236, 243, 247, 260, 266, 275, 282, 296, 301, 302, 312, 346, 358, 362, 365, 385, 391, 393, 406, 407, 416, 421, 429, 436, 441, 444, 464, 483, 495, 533, 555, 585, 595, 614, 626, 645, 648, 652, 662, 678, 697, 713, 777, 791, 794, 799, 810, 810, 821, 836, 846, 852, 853, 881, 891, 895, 896, 898], "permittivity_that_each_adds": [0.66, 0.21, 0.02, 0.71, 0.18, 0.43, 0.06, 0.01, 0.11, 0.15, 0.09, 0.06, 0.05, 0.03, 0.39, 0.24, 0.15, 0.0, 0.55, 0.18, 0.0, 0.02, 0.0, 0.01, 0.0, 0.01, 0.01, 0.0, 0.01, 0.01, 0.0, 0.0, 0.0, 0.0, 0.0, 0.0, 0.05, 0.0, 0.05, 0.02, 0.03, 0.22, 0.01, 0.15, 0.08, 0.01, 0.04, 0.02, 0.09, 0.0, 0.01, 0.0, 0.0, 0.01, 0.0, 0.02, 0.04, 0.01, 0.12, 0.09, 0.01, 0.03, 0.04, 0.01, 0.01, 0.09, 0.05, 0.01, 0.05, 0.04, 0.09, 0.01, 0.06, 0.06, 0.05, 0.0, 0.0, 0.0, 0.0, 0.02, 0.0], "other_optical_frequencies_cm-1": [], "highest_polar_longitudinal_frequency_cm-1": 938}, "measured": ["Measured: refractive index 1.663 (at 589 nm, greatest principal value).", "Measured: refractive index 1.649 (at 589 nm, least principal value)."], "structure": {"cell": {"a": 5.163, "b": 8.809, "c": 8.446, "beta": 93.5}, "sites": [["Sr", "2a", 0.1991, 0, 0.0302], ["Sr", "2a", 0.2515, 0.993, 0.4898], ["Al", "2a", 0.2001, 0.3229, 0.3199], ["Al", "2a", 0.2224, 0.3247, 0.7081], ["Al", "2a", 0.2711, 0.6547, 0.2001], ["Al", "2a", 0.2882, 0.6619, 0.8099], ["O", "2a", 0.0626, 0.1983, 0.8284], ["O", "2a", 0.0977, 0.8275, 0.7941], ["O", "2a", 0.1015, 0.5092, 0.7323], ["O", "2a", 0.1182, 0.275, 0.513], ["O", "2a", 0.344, 0.5027, 0.3283], ["O", "2a", 0.3537, 0.6064, 0.0082], ["O", "2a", 0.4085, 0.1769, 0.2686], ["O", "2a", 0.4367, 0.8218, 0.264]], "relaxed_in": "r²SCAN", "starting_structure": "a measured one from the Crystallography Open Database"}, "ground_state": {"method": "r²SCAN", "program": "dft", "energy_above_hull_meV_per_atom": 0, "magnetic_order": "none"}, "notes_on_the_results": {"notes": ["Of the 6.08 that the ions add to the mean permittivity, 0.71 comes from the vibration at 104 cm⁻¹ (kinetic energy 70% Sr and 22% O), 0.66 from that at 71 cm⁻¹ (52% Sr, 38% O and 10% Al) and 0.55 from that at 187 cm⁻¹ (59% Sr, 25% O and 16% Al). The polar vibrations' mean frequency, weighted by what each adds and taken over inverse squares, is 126 cm⁻¹.", "The lowest optical vibration's kinetic energy is 52% Sr, 38% O and 10% Al, and the highest one's 78% O and 21% Al."]}, "run_times": {"this_property": ["r²SCAN DFPT Γ-point phonons, permittivity and Born charges with their ground state (28 atoms, 24 k-points, 96-point k-mesh for the field's response in a reduced basis): 17 min on 16 vCPUs (Intel Xeon Platinum 8375C)."]}}